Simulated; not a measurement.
{"formula": "V3Au", "space_group": "Pm-3n", "property": "vacancy", "of": {"defect": "Au vacancy", "ends_as": "V on Au's site beside a vacancy of V", "charge": 0}, "method": {"name": "r²SCAN supercell, relaxed in a fixed cell", "program": "dft", "known_error": "In 25 pure metals the vacancy's energy was 0.3 eV from the measured one on average and up to 1.1 eV off; no alloy or metallic compound was checked, and of magnetic compounds only two oxides, whose O vacancies were 0.3 and 0.9 eV too high."}, "notes": ["It is in an antiferromagnetic supercell of 64 atoms that repeats every 9.8 Å.", "In the compound the chemical potential of Au is at most its element's, and wherever it is lower, the vacancy costs less by as much.", "The values leave out spin–orbit coupling.", "The remaining notes are on the crystal's structure and ground state.", "r²SCAN can give a metal moments that are too large, or that the real one lacks, and can choose the wrong order."], "caution": "The crystal's structure or ground state is in some doubt; see the notes after the results.", "structure": {"cell": {"a": 4.884}, "sites": [["V", "6c", 0.25, 0, 0.5], ["Au", "2a", 0, 0, 0]], "relaxed_in": "r²SCAN", "starting_structure": "a calculated one from the Materials Project"}, "values": {"formation_energy_with_its_atom_put_in_its_element_eV": 2.77, "the_same_with_no_atom_moved_eV": 3.71, "element_as": "fcc Au (space group Fm-3m)", "change_of_net_moment_muB": 1.3}, "ground_state": {"method": "r²SCAN", "program": "dft", "energy_above_hull_meV_per_atom": 0, "magnetic_order": "antiferromagnetic"}, "notes_on_the_results": {"notes": ["Relaxing moves the nearest atoms: 12 V by up to 2.67 Å inwards. One V atom moves into the empty site and leaves its own, so the defect is an antisite beside a vacancy of V. The distances that shorten by 0.4 Å or more, to under 3.6 Å, are 4 V–V from 4.56 to 2.65 Å, 1 V–V from 4.88 to 2.66 Å and 1 V–V from 5.45 to 2.69 Å.", "A learned potential (PET-OMat) gave DFT its first guess. It also pushed the atoms around this vacancy to look for other minima, and the lowest that it reached in that way led DFT to the form that counts. Such a search can miss a still lower one. Also relaxed: the same site from its first guess, 0.76 eV higher (its largest move is V's 0.08 Å).", "The remaining notes are on the crystal's structure and ground state.", "In its magnetic order, a distortion strains the crystal by up to 0.6%, which is averaged out in the structure that is given."]}, "run_times": {"this_property": ["The learned potential PET-OMat, relaxations of a supercell with a vacancy (63 atoms, 1 defect position): 28 s on 16 vCPUs (AMD EPYC).", "r²SCAN relaxation in a fixed cell, 3 runs (3×3×3 k-mesh, spin-polarised): from 94 s (63 atoms, 4 steps) to 6.5 min (63 atoms, 5 steps) on 16 vCPUs (AMD EPYC), summing to 14 min.", "r²SCAN single point, 2 runs (spin-polarised): 21 s (8 atoms, 1,400 k-points) and 3.5 min (63 atoms, 3×3×3 k-mesh) on 16 vCPUs (AMD EPYC).", "r²SCAN single point (8 atoms, 6×6×6 k-mesh, spin-polarised): 17 s on 4 vCPUs (AMD EPYC).", "r²SCAN single point (63 atoms, 175 k-points, spin-polarised): 12 min on 32 vCPUs (AMD EPYC).", "Together these used 11 vCPU-hours.", "Its runs, timed or not, include those on the perfect crystal, but not any shared ones behind its element's energy."]}}